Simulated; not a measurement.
{"film": "IrAl", "face": "IrAl(110)", "precursor": "Ir(EtCp)(cod)", "co_reactants": ["Al(CH3)3"], "abbreviations": {"EtCpH": "1-ethylcyclopentadiene, C7H10", "EtCp": "ethylcyclopentadienyl, C7H9", "cod": "1,5-cyclooctadiene, C8H12"}, "about": "A calculated cycle of thermal atomic layer deposition (ALD), in growth on one face of the film itself, so it says nothing of nucleation on another material. Its values are calculated, and use a measurement only where they say so. The precursor and the process may never have been tried, and volatility wasn't calculated. * marks an adsorbed species, (g) a gas and (s) a solid. Formulas show which atoms are joined, and no multiple bonds.", "caveat": "In rev-vdW-DF2's tests of this slab with Cl, CO and an adatom, a finer k-mesh than the energies' moved an energy of adsorption by up to 0.04 eV (2.2%), a wider cell (where the site was the same) by 0.02 eV (1.0%), and more held layers by 0.08 eV (4.1%), where the percentages are of those energies' mean size.", "series": ["Thermal ALD on IrAl(110) with Al(CH3)3, in which the metal's precursor changes", "Thermal ALD on IrAl(110) from Ir(EtCp)(cod), in which the co-reactant changes", "Thermal ALD from Ir(EtCp)(cod) and Al(CH3)3, in which the film or its face changes"], "conditions": "Ir(EtCp)(cod) at 10 Pa for 2 s, then Al(CH3)3 at 100 Pa for 10 s, each followed by 5 s in vacuum. Single Al(CH3)3 units are in equilibrium with larger molecules, which are taken to land as such units with no barrier.", "method": {"slab": "The slab was cut from the crystal at rev-vdW-DF2's lattice (a = 3.006 Å), and is 6.5 Å thick, with its lowest 50% of atoms held and Al and Ir outermost. In rev-vdW-DF2 it had the lowest surface energy, by only 1 to 3%, of 8 endings of 5 low-index faces that aren't polar, each in its smallest cell, at chemical potentials midway between those of the film's equilibria with its two neighbouring solids.", "dft": "Plane-wave PAW DFT in our DFT code. Each adsorbed fragment and each step was calculated alone on a slab about 11 to 14 Å wide. Learned potentials proposed poses and paths, and rev-vdW-DF2 gave the structures and the adsorbates' harmonic vibrations. r²SCAN+rVV10, optB88-vdW and RPBE are single points on those. optB88-vdW is close kin to rev-vdW-DF2, so their agreement shows little. RPBE has no dispersion, and can leave a molecule unbound on those structures, which acts as a false barrier to its landing, so its kinetics means little for bulky precursors.", "network": "The steps were listed by rule: the loss of each ligand, the scissions of small fragments, chosen transfers of H and of ligands, and the ways to volatile products. A step outside that list may be faster. A metal complex or silane that any of our cycles doses is taken only in the pose in which it lands, even where a step makes it on the face. Some have a form that is lower by 0.2 to about 2 eV, so such a step can be far too slow. A larger ligand breaks down only by the one or two routes that a rough search with the learned potential PET-MAD found easiest, and takes H in one order. That choice matters: for one Ru precursor, adding other cycles' carbon fragments cut the growth 7 to 600 times, and the precursor's own deposition thousands of times. The co-reactant by itself runs on all this cycle's steps, which depend on the precursor's ligands, so its own deposit, and whether growth counts as self-limited, can differ greatly between cycles on one face.", "rates": "Harmonic transition-state theory, on the adsorbates' own modes less a saddle's lowest, with those under 50 cm⁻¹ raised to that, and ideal gases with their full entropy. There's no tunnelling, and equivalent paths count once. Diffusion and a molecule's landing in its adsorbed state are assumed to have no barrier. An atom joins or leaves a solid, with no barrier, as a bare adatom. On a flat face a lone one usually lies well above the solid, so the last ligand may leave more easily at a real step or island. A metal atom can also do so with one of the face's O, as at a kink, and in a further run with one halogen. Either can give etching, which may or may not be real. Where DFT's layers of a compound film's own elements, or of Al or Zn, gather into islands, atoms also pass straight between those and the solids, which can speed etching as well as growth, though a step's values are a lone adatom's. Other atoms first have to leave theirs.", "simulation": "Our own mean-field rate equations, with 15 sites a nm² and nothing fitted to measurements, ran from the clean face for up to 100 cycles. Residues can go on building up for thousands, so even a growth that isn't marked as still changing may later fall, or stop. By-products never return, one with a metal, Si or B but no C or H leaves no faster than its vapour pressure in that functional allows (where it isn't also a reactant, and the calculated solids and 100 Pa of O2 can make it up; RPBE's is often many powers of ten above the others', and can give false etching), and the face keeps its structure. In a cycle, residues stay on top and block the face, and a solid that their chemical potentials favour is only noted. The precursor was also run by itself, on the steps that all its cycles on this face share, and once more with its metal's carbides, nitrides, oxides and phosphides free to grow and one atomic layer of the film within reach. Any carbon of its own can also become graphite, with no barrier, in a third such run, and in no other. In those three its own O, and its N except on a nitride, are crowded as its other fragments are. No other solid has a surface of its own, so the model can miss the growth of an oxide that ends a real window. The cycles ended sooner only where they repeated exactly, or were very slow to integrate. Any others are marked as still changing if their deposit varied by over 5% plus 0.005 atoms a nm² in the last 30, unless they swing. A swing's mean can depend on the time steps. The metal and each calculated compound of the film's two elements can grow, with no barrier to nucleation or to mixing, though a bare metal atom reaches a compound only through its pure solid, and one atomic layer of the earlier film can react in each cycle, or in the whole of a reactant's run by itself. Many windows rest on that depth. Bare foreign adatoms that are under 1e-20 a site name no solid, unless the face also holds islands of them, or bare carbon chains.", "crowding": "A fragment's binding weakens as in DFT's layers of it, or of one with the same two or more atoms other than H, and steeply beyond the densest, which a small cell can make too sharp for a large ligand. Any other, and NH3, is raised by the layer's spreading pressure times its van der Waals footprint, and if it's volatile by at most its binding. Any attraction in DFT's layers is left out, unless single atoms gather into islands. A gas with a calculated vapour pressure counts as volatile above 1e-4 Pa, a sharp switch that can itself start or stop the growth. Only this cycle's own layers lend their curves, so another cycle on this face may crowd the same fragment differently. A molecule that may lie on top of the layer takes almost no room, so one that evaporates slowly can pile up past a layer. A metal complex's saddle is raised as its reactants are, and any other by the mean of its two sides. There are no hydrogen bonds between unlike species, so NH3 and H2O are hindered too much. In 5678 of our rev-vdW-DF2 calculations of a fragment or a saddle in a layer of another, made after this rule was chosen, the mean rise was 0.52 eV, and 0.80 eV by this rule, whose mean error was 0.50 eV (77% of the rises' mean size). 40% of those layers were of O, CO, Cl or F, and 75% on pure metals. A full layer can jam, since a step's products need their whole size in it, which can give a false lack of growth. Growth can be very sensitive to those sizes: making one residue 7% smaller cut one cycle's a hundredfold, and giving fragments that differ only in H their own sizes, in place of one, moved some onsets by over 200 K, in several functionals alike. The model also assumes that H crowds only H, that bare metal atoms crowd only each other, that a co-reactant's own O, N, halogen, Si, B, Al or Zn species crowd only each other (but for O beside a halide or oxide precursor), and that all the rest crowd each other. In DFT's layers those groups do crowd each other. The assumption stands in for a real layer's defects and for reactions on top of it, so the groups' amounts can add up to more than a real face holds. One further run has a single group. Where a layer was calculated in two cells, and its lone fragment binds more strongly in the wider one than in the narrower, that gain is left out, as is any smaller repulsion."}, "checks_against_measurements": ["This model missed our pass mark against published processes (70% of each outcome right, and temperatures within 50 K, better than guessing their median and 75% in order). So did an earlier version, whose cases guided its changes. It ran at its own doses, on flat faces, and is fitted to no case, but wasn't built blind to any. Growth counted, self-limited or not, at any temperature that the paper tried, unless one foreign solid stayed favoured. The figures are rev-vdW-DF2's. Its new cases are too few for a pass. Of 6 processes that grew the metal, it grew it in 3, but all of those are just old cases with one more dose. In 6 that grew an oxide or a nitride, it grew no metal, but nothing else either. For 7 precursors, its temperatures of decomposition were a mean 219 K from the published ones (42% of the absolute temperature; +162 K with its sign), or 120 K (23%; +40 K) if their carbon can become graphite, against 85 K for guessing their median. Many of the published ones are only upper bounds, and one is disputed. On the old cases, which are no test of the changes, it grew the metal in 19 of the 24 that did (RPBE in 4, and rev-vdW-DF2 in 2 if every adsorbate crowds every other), and wrongly in 3 of the 11 that didn't. It was off by 78 K (16%; +58 K) in 18 lowest reported temperatures of growth, against 47 K for guessing, and by 267 K (50%; +255 K) in 8 of decomposition, or 126 K (24%; +37 K) with graphite, against 86 K. Temperatures outside 50 to 650 °C count as those ends, and without graphite 9 of the 15 precursors didn't decompose below 650 °C. Most of the processes that grew the metal burn the ligands of Ru, Rh or Ir, and none confirms the model's growth from a chloride, or of a silicide or an aluminide.", "Against the tabulated enthalpies of 26 whole reactions of 12 precursors (halides, carbonyls and RuO₄), for each molecule of precursor, the mean absolute error was 1.57 eV (47% of the mean size) in rev-vdW-DF2, 1.59 (47%) in r²SCAN+rVV10, 1.94 (57%) in optB88-vdW and 1.76 (52%) in RPBE. Every one was too far uphill in every method, so the methods' spread doesn't show this error. VASP repeated three of them in all but RPBE, and was a further 0.05 to 0.36 eV uphill (2% to 13% of the error). In rev-vdW-DF2, 93 differences between them of over 0.3 eV (5.1 on average) were 15% off, and 95% had the right sign. So rev-vdW-DF2 missed our pass mark (0.5 eV and 15%). For 3 that burn two precursors' ligands, the mean absolute error was 5.53 eV (8.9% of the mean size) in rev-vdW-DF2, 4.46 (7.1%) in r²SCAN+rVV10, 5.67 (9.1%) in optB88-vdW and 4.88 (7.8%) in RPBE. So rev-vdW-DF2 missed our pass mark (the same).", "Against 15 barriers of small molecules on Ru, Rh, Ir and NiAl, derived from measurements (three are those of functionals that match molecular beams, one of them RPBE), the mean absolute error was 0.41 eV (46% of the mean size) in rev-vdW-DF2, 0.50 (55%) in r²SCAN+rVV10, 0.35 (39%) in optB88-vdW and 0.16 (18%) in RPBE. On average rev-vdW-DF2 put the 7 from the gas 0.56 eV (77%) too low, the 5 splittings on the surface 0.29 eV (31%) too low and the 3 recombinations 0.28 eV (22%) too high. In rev-vdW-DF2, 29 differences between them of over 0.2 eV (0.87 on average) were 58% off, and 86% had the right sign. So rev-vdW-DF2 missed our pass mark (0.2 eV and 25%, with differences under 50% off and 85% right in sign). RPBE met it. Trends between faces are barely tested. No measured case had a halogen, a precursor or a large ligand, or was on Mo or a silicide.", "Against 9 binding energies of H, O and small molecules on Ru, Rh and Ir, derived from measurements, the mean absolute error was 0.33 eV (29% of the mean size) in rev-vdW-DF2, 0.49 (43%) in r²SCAN+rVV10, 0.33 (29%) in optB88-vdW and 0.29 (25%) in RPBE. In rev-vdW-DF2, all of them were too strong. RPBE's error is mostly that of NH₃ and two alkanes, which it binds too weakly or not at all. In rev-vdW-DF2, 7 differences between them of over 0.2 eV (0.61 on average) were 25% off, and 100% had the right sign. So rev-vdW-DF2 missed our pass mark (0.2 eV and 25%, with differences under 50% off and 85% right in sign). Trends between faces are barely tested. No measured case had a halogen, a precursor or a large ligand, or was on Mo or a compound."], "this_network": {"fragments": 88, "steps": {"with a saddle": 105, "with no saddle on their lowest proposed path": 1, "with an estimated top": 3}, "layers": 11}, "how_steps_are_given": "Each functional's list is the reaction energy and the barrier (electronic, in eV), and log10 of the rate constant per second at 200, 300 and 400 °C. All are for the bare face, and count from reactants that lie apart, so crowding changes them. A rate is the constant times each reactant's coverage, and a landing's is for one site at its dose's pressure. The bonds and the prefactor are rev-vdW-DF2's, and the prefactor goes with the electronic barrier at 300 °C. The lists of fastest steps rank only scissions, chosen transfers and desorption, and not additions or most other reverse steps, which may be faster.", "cycle": {"simulation": "rev-vdW-DF2's at 400 °C", "outcome": "no growth of IrAl, with solid C favoured", "route": "A closed route for one unit of film, which doesn't run at any useful rate. It's pieced together from the commonest steps in any of that simulation's cycles, with a preference for taking up a co-reactant and for ordinary by-products. It builds more of a large ligand than it takes up, by running that ligand's breakdown backwards. That is unlikely to be real, as the listed steps can make few other large molecules.", "net": {"reaction": "Ir(EtCp)(cod)(g) + Al(CH3)3(g) → IrAl(s) + 18/7 cyclo[C(CCH2)CHCHCHCH](g) + 51/7 H2(g)", "electronic energy, and free energy at 200, 300 and 400 °C with each gas at 1 bar, in eV": {"rev-vdW-DF2": [6.93, 0.42, -0.61, -1.67], "r²SCAN+rVV10": [7.85, 1.35, 0.31, -0.74], "optB88-vdW": [6.84, 0.34, -0.7, -1.75], "RPBE": [6.25, -0.26, -1.29, -2.35]}, "agreement": "The functionals disagree on the sign at 300 °C, where they differ by up to 1.60 eV, or 220% of its mean size.", "by_other_methods": {"about": "Enthalpy at 298 K, partly from measurement. The gases and the solid's free atoms are in each method, in Gaussians, with rev-vdW-DF2's vibrations. The atoms condense by their elements' measured enthalpies of sublimation (CRC Handbook, 2000), and a compound forms from its elements in rev-vdW-DF2. It has no spin–orbit coupling, whose lowering of a heavy atom would put deposition further downhill. No rate or simulation uses it. Against the tabulated enthalpies of 12 reductions of gaseous halides and oxides by H₂, the mean absolute error was 0.46 eV (20% of the mean size) in ωB97M-V, 0.55 (23%) in ωB97M(2) and 0.35 (15%) in CCSD(T). So ωB97M-V missed our pass mark (0.5 eV and 15%). On the 26 reactions by which the slabs' methods were checked, the mean absolute error was 0.72 eV (21% of the mean size) in ωB97M-V, 0.85 (25%) in ωB97M(2) and 0.32 (9.4%) in CCSD(T). On the 3 that burn ligands, the mean absolute error was 1.68 eV (2.7% of the mean size) in ωB97M-V, 1.68 (2.7%) in ωB97M(2) and 0.32 (2.1%) in CCSD(T) (on the 1 that gave a value). No scored case had Rh or Ir.", "enthalpy_at_25_°C_eV": {"CCSD(T)": 6.93, "ωB97M-V": 7.04, "ωB97M(2)": 7.89}}}, "doses": [{"dose": "Ir(EtCp)(cod)", "sum": "Ir(EtCp)(cod)(g) + Al* + 1/7 CCCHCCC* + 11/7 CCHCHCC* → IrAl(s) + 17/7 cyclo[C(CC)CCHCHCH]* + CCCHCHCC* + 1/7 CCHCHCHC* + 51/7 H2(g)", "steps": [{"step": "Ir(EtCp)(cod)(g) → Ir(EtCp)(cod)*", "rev-vdW-DF2": [-0.97, 0.0, 3.6, 3.6, 3.5], "r²SCAN+rVV10": [-1.15, 0.0, 3.6, 3.6, 3.5], "optB88-vdW": [-1.14, 0.0, 3.6, 3.6, 3.5], "RPBE": [0.47, 0.47, -6.7, -5.7, -4.9]}, {"step": "Ir(EtCp)(cod)* → Ir(cyclo[CH2CH2CHCHCH2CHCHCH])(EtCp)* + H*", "rev-vdW-DF2": [-1.5, 0.48, 8.6, 9.3, 9.9], "r²SCAN+rVV10": [-1.84, 0.39, 9.5, 10.1, 10.6], "optB88-vdW": [-1.13, 0.6, 7.4, 8.4, 9.1], "RPBE": [0.05, 0.61, 7.3, 8.3, 9.0], "bonds_at_the_saddle": "C–H 1.64 Å", "log10_prefactor": 13.6}, {"step": "Ir(cyclo[CH2CH2CHCHCH2CHCHCH])(EtCp)* → Ir(EtCp)* + cyclo[CH2CH2CHCHCH2CHCHCH]*", "rev-vdW-DF2": [-0.29, 0.83, 3.6, 5.3, 6.5], "r²SCAN+rVV10": [-0.41, 0.85, 3.4, 5.1, 6.3], "optB88-vdW": [-0.37, 0.75, 4.5, 6.0, 7.1], "RPBE": [-0.82, 0.41, 8.0, 8.9, 9.6], "bonds_at_the_saddle": "Ir–C 2.55 Å", "log10_prefactor": 12.6}, {"step": "cyclo[CH2CH2CHCHCH2CHCHCH]* → cyclo[CCH2CH2CHCHCHCH2CH]* + H*", "rev-vdW-DF2": [-0.26, 0.43, 10.0, 10.5, 10.9], "r²SCAN+rVV10": [-0.32, 0.38, 10.5, 10.9, 11.2], "optB88-vdW": [-0.14, 0.59, 8.4, 9.2, 9.7], "RPBE": [-0.17, 0.54, 8.9, 9.6, 10.1], "bonds_at_the_saddle": "C–H 1.52 Å", "log10_prefactor": 14.3}, {"step": "cyclo[CCH2CH2CHCHCHCH2CH]* → cyclo[CCCH2CH2CHCHCHCH2]* + H*", "rev-vdW-DF2": [-0.64, 0.03, 13.0, 13.1, 13.1], "r²SCAN+rVV10": [-0.65, 0.01, 13.0, 13.1, 13.1], "optB88-vdW": [-0.65, 0.05, 13.0, 13.1, 13.1], "RPBE": [-0.62, 0.04, 13.0, 13.1, 13.1], "bonds_at_the_saddle": "C–H 1.42 Å", "log10_prefactor": 13.3}, {"step": "cyclo[CCCH2CH2CHCHCHCH2]* → cyclo[CCCH2CHCHCHCHCH2]* + H*", "rev-vdW-DF2": [-0.54, 0.82, 6.0, 7.3, 8.2], "r²SCAN+rVV10": [-0.68, 0.82, 6.0, 7.3, 8.2], "optB88-vdW": [-0.45, 0.78, 6.4, 7.6, 8.5], "RPBE": [-0.44, 0.81, 6.1, 7.4, 8.3], "bonds_at_the_saddle": "C–H 1.52 Å", "log10_prefactor": 14.5}, {"step": "Ir(EtCp)* → Ir(cyclo[C(CHCH3)CHCHCHCH])* + H*", "rev-vdW-DF2": [-0.14, 0.61, 7.7, 8.5, 9.1], "r²SCAN+rVV10": [-0.3, 0.63, 7.5, 8.3, 9.0], "optB88-vdW": [0.12, 0.65, 7.3, 8.2, 8.8], "RPBE": [0.34, 0.8, 5.6, 6.8, 7.7], "bonds_at_the_saddle": "C–H 1.67 Å", "log10_prefactor": 13.9}, {"step": "cyclo[CCCH2CHCHCHCHCH2]* → cyclo[CCCH2CHCHCHCHCH]* + H*", "rev-vdW-DF2": [0.22, 1.67, -2.7, 0.1, 2.2], "r²SCAN+rVV10": [0.28, 1.73, -3.4, -0.4, 1.7], "optB88-vdW": [0.18, 1.68, -2.9, 0.0, 2.1], "RPBE": [0.2, 1.72, -3.2, -0.3, 1.8], "bonds_at_the_saddle": "C–H 1.53 Å", "log10_prefactor": 14.8}, {"step": "Ir(cyclo[C(CHCH3)CHCHCHCH])* → Ir* + cyclo[C(CHCH3)CHCHCHCH]*", "rev-vdW-DF2": [0.77, 1.45, -1.6, 1.0, 2.9], "r²SCAN+rVV10": [0.91, 1.61, -3.3, -0.4, 1.7], "optB88-vdW": [0.64, 1.29, 0.1, 2.4, 4.1], "RPBE": [0.82, 1.75, -4.7, -1.5, 0.7], "bonds_at_the_saddle": "Ir–C 3.49 Å", "log10_prefactor": 13.8}, {"step": "cyclo[CCCH2CHCHCHCHCH]* → cyclo[CCCH2CHCHCCHCH]* + H*", "rev-vdW-DF2": [0.26, 1.39, 0.4, 2.7, 4.3], "r²SCAN+rVV10": [0.18, 1.37, 0.6, 2.8, 4.4], "optB88-vdW": [0.34, 1.51, -0.9, 1.6, 3.4], "RPBE": [0.29, 1.46, -0.4, 2.0, 3.8], "bonds_at_the_saddle": "C–H 1.70 Å", "log10_prefactor": 14.9}, {"step": "cyclo[CCCH2CHCHCCHCH]* → cyclo[CCCH2CHCCCHCH]* + H*", "rev-vdW-DF2": [-0.27, 1.09, 3.1, 5.0, 6.3], "r²SCAN+rVV10": [-0.42, 1.11, 2.8, 4.7, 6.1], "optB88-vdW": [-0.2, 1.12, 2.8, 4.7, 6.1], "RPBE": [-0.13, 1.12, 2.8, 4.7, 6.0], "bonds_at_the_saddle": "C–H 1.59 Å", "log10_prefactor": 14.5}, {"step": "cyclo[CCCH2CHCCCHCH]* → cyclo[CCCHCHCCCHCH]* + H*", "rev-vdW-DF2": [-0.07, 1.14, 2.5, 4.4, 5.7], "r²SCAN+rVV10": [-0.15, 1.09, 3.1, 4.9, 6.1], "optB88-vdW": [0.02, 1.25, 1.3, 3.4, 4.9], "RPBE": [-0.04, 1.18, 2.0, 4.0, 5.4], "bonds_at_the_saddle": "C–H 1.50 Å", "log10_prefactor": 14.4}, {"step": "cyclo[C(CHCH3)CHCHCHCH]* → cyclo[C(CHCH2)CHCHCHCH]* + H*", "rev-vdW-DF2": [-0.41, 0.58, 7.1, 7.9, 8.6], "r²SCAN+rVV10": [-0.53, 0.47, 8.2, 8.9, 9.4], "optB88-vdW": [-0.31, 0.71, 5.7, 6.8, 7.6], "RPBE": [-0.15, 0.81, 4.6, 5.9, 6.8], "bonds_at_the_saddle": "C–H 1.47 Å", "log10_prefactor": 13.0}, {"step": "cyclo[C(CHCH2)CHCHCHCH]* → cyclo[C(CCH2)CHCHCHCH]* + H*", "rev-vdW-DF2": [0.42, 1.03, 3.7, 5.4, 6.5], "r²SCAN+rVV10": [0.39, 1.03, 3.7, 5.4, 6.6], "optB88-vdW": [0.51, 1.15, 2.4, 4.3, 5.7], "RPBE": [0.5, 1.13, 2.6, 4.5, 5.8], "bonds_at_the_saddle": "C–H 1.63 Å", "log10_prefactor": 14.4}, {"step": "cyclo[CCCHCHCCCHCH]* → CHCHCCCHCHCC*", "rev-vdW-DF2": [0.17, 1.91, -6.1, -2.6, -0.1], "r²SCAN+rVV10": [0.12, 2.1, -8.2, -4.3, -1.6], "optB88-vdW": [0.05, 1.81, -5.1, -1.8, 0.6], "RPBE": [-0.01, 1.79, -4.9, -1.6, 0.7], "bonds_at_the_saddle": "C–C 1.98 Å", "log10_prefactor": 14.2}, {"step": "cyclo[C(CCH2)CHCHCHCH]* → cyclo[C(CCH)CHCHCHCH]* + H*", "rev-vdW-DF2": [-0.01, 0.7, 6.8, 7.9, 8.7], "r²SCAN+rVV10": [-0.05, 0.69, 6.9, 7.9, 8.7], "optB88-vdW": [-0.07, 0.73, 6.5, 7.6, 8.4], "RPBE": [-0.13, 0.79, 5.9, 7.1, 8.0], "bonds_at_the_saddle": "C–H 1.54 Å", "log10_prefactor": 14.1}, {"step": "cyclo[C(CCH)CHCHCHCH]* → cyclo[C(CCH)CCHCHCH]* + H*", "rev-vdW-DF2": [-0.1, 0.55, 8.5, 9.3, 9.9], "r²SCAN+rVV10": [-0.16, 0.51, 8.9, 9.7, 10.2], "optB88-vdW": [-0.07, 0.62, 7.8, 8.7, 9.4], "RPBE": [-0.16, 0.5, 9.1, 9.8, 10.3], "bonds_at_the_saddle": "C–H 1.53 Å", "log10_prefactor": 14.1}, {"step": "CHCHCCCHCHCC* → CCCHCHCC* + C2H2*", "rev-vdW-DF2": [0.04, 1.46, -1.7, 0.9, 2.8], "r²SCAN+rVV10": [-0.19, 1.46, -1.8, 0.9, 2.7], "optB88-vdW": [0.12, 1.53, -2.5, 0.3, 2.2], "RPBE": [0.05, 1.46, -1.7, 0.9, 2.7], "bonds_at_the_saddle": "C–C 2.12 Å", "log10_prefactor": 13.7}, {"step": "cyclo[C(CCH)CCHCHCH]* → cyclo[C(CC)CCHCHCH]* + H*", "rev-vdW-DF2": [0.35, 1.35, 0.2, 2.5, 4.2], "r²SCAN+rVV10": [0.3, 1.37, 0.1, 2.4, 4.1], "optB88-vdW": [0.39, 1.43, -0.6, 1.9, 3.6], "RPBE": [0.51, 1.53, -1.6, 1.0, 2.9], "bonds_at_the_saddle": "C–H 1.43 Å", "log10_prefactor": 14.4}, {"step": "CCCHCCC* → CCHCC* + C2*", "times": "1/7", "rev-vdW-DF2": [0.08, 1.44, -2.1, 0.5, 2.3], "r²SCAN+rVV10": [-0.07, 1.42, -1.9, 0.7, 2.5], "optB88-vdW": [0.15, 1.49, -2.6, 0.1, 2.0], "RPBE": [0.25, 1.6, -3.8, -0.9, 1.1], "bonds_at_the_saddle": "C–C 2.06 Å", "log10_prefactor": 13.2}, {"step": "CCHCC* → CHC* + C2*", "times": "1/7", "rev-vdW-DF2": [-0.16, 1.13, 0.9, 3.0, 4.4], "r²SCAN+rVV10": [-0.38, 1.1, 1.3, 3.3, 4.6], "optB88-vdW": [-0.18, 1.13, 1.0, 3.0, 4.5], "RPBE": [-0.03, 1.24, -0.2, 2.0, 3.6], "bonds_at_the_saddle": "C–C 2.02 Å", "log10_prefactor": 12.9}, {"step": "C2H2* → CHC* + H*", "rev-vdW-DF2": [0.52, 1.67, -2.4, 0.5, 2.6], "r²SCAN+rVV10": [0.47, 1.72, -2.9, 0.1, 2.2], "optB88-vdW": [0.55, 1.74, -3.1, -0.1, 2.0], "RPBE": [0.57, 1.69, -2.6, 0.3, 2.4], "bonds_at_the_saddle": "C–H 1.43 Å", "log10_prefactor": 15.2}, {"step": "CHC* → C2* + H*", "times": "8/7", "rev-vdW-DF2": [0.0, 1.06, 3.1, 4.9, 6.2], "r²SCAN+rVV10": [-0.06, 1.07, 3.0, 4.8, 6.1], "optB88-vdW": [0.0, 1.09, 2.7, 4.6, 5.9], "RPBE": [0.08, 1.14, 2.3, 4.2, 5.6], "bonds_at_the_saddle": "C–H 1.48 Å", "log10_prefactor": 14.2}, {"step": "CCHCHCC* + H* → CCHCHCHC*", "times": "11/7", "rev-vdW-DF2": [-0.66, 1.27, -1.0, 1.3, 2.9], "r²SCAN+rVV10": [-0.67, 1.29, -1.2, 1.2, 2.8], "optB88-vdW": [-0.66, 1.31, -1.5, 0.9, 2.6], "RPBE": [-0.85, 1.28, -1.1, 1.2, 2.9], "bonds_at_the_saddle": "C–H 1.36 Å", "log10_prefactor": 12.5}, {"step": "CCHCHCHC* → cyclo[CCCHCHCH]*", "times": "10/7", "rev-vdW-DF2": [0.34, 1.15, 1.1, 3.2, 4.7], "r²SCAN+rVV10": [0.4, 1.26, 0.0, 2.3, 3.9], "optB88-vdW": [0.27, 1.08, 2.0, 3.9, 5.3], "RPBE": [0.35, 1.22, 0.4, 2.6, 4.2], "bonds_at_the_saddle": "C–C 2.25 Å", "log10_prefactor": 13.4}, {"step": "cyclo[CCCHCHCH]* + C2* → cyclo[C(CC)CCHCHCH]*", "times": "10/7", "rev-vdW-DF2": [-0.31, 1.35, -1.5, 1.0, 2.8], "r²SCAN+rVV10": [-0.23, 1.52, -3.2, -0.4, 1.5], "optB88-vdW": [-0.22, 1.39, -1.9, 0.7, 2.5], "RPBE": [-0.25, 1.41, -2.1, 0.5, 2.3], "bonds_at_the_saddle": "C–C 1.95 Å", "log10_prefactor": 12.9}, {"step": "2 H* → H2*, with no saddle by assumption", "times": "51/7", "note": "Many starts of H2* fell apart as they relaxed on the learned potential PET-MAD, so the simulation lets it split and rejoin with no saddle, beside any path that has one. DFT didn't test that.", "reaction_energy_eV": {"rev-vdW-DF2": 1.2, "r²SCAN+rVV10": 1.43, "optB88-vdW": 1.09, "RPBE": 1.04}}, {"step": "H2* → H2(g)", "times": "51/7", "rev-vdW-DF2": [0.04, 0.04, 11.7, 11.6, 11.5], "r²SCAN+rVV10": [0.04, 0.04, 11.7, 11.6, 11.5], "optB88-vdW": [0.06, 0.06, 11.5, 11.5, 11.4], "RPBE": [-0.01, 0.0, 12.2, 12.0, 11.9], "log10_prefactor": 11.9}, {"step": "Ir* → Ir(s)", "reaction_energy_eV": {"rev-vdW-DF2": -1.71, "r²SCAN+rVV10": -1.82, "optB88-vdW": -1.55, "RPBE": -1.53}}, {"step": "Ir(s) + Al* → IrAl(s)", "reaction_energy_eV": {"rev-vdW-DF2": -0.97, "r²SCAN+rVV10": -1.13, "optB88-vdW": -0.99, "RPBE": -1.17}}]}, {"dose": "Al(CH3)3", "sum": "Al(CH3)3(g) + 17/7 cyclo[C(CC)CCHCHCH]* + CCCHCHCC* + 1/7 CCHCHCHC* → Al* + 18/7 cyclo[C(CCH2)CHCHCHCH](g) + 1/7 CCCHCCC* + 11/7 CCHCHCC*", "steps": [{"step": "Al(CH3)3(g) → Al(CH3)3*", "rev-vdW-DF2": [-1.81, 0.0, 5.0, 4.9, 4.9], "r²SCAN+rVV10": [-2.07, 0.0, 5.0, 4.9, 4.9], "optB88-vdW": [-1.77, 0.0, 5.0, 4.9, 4.9], "RPBE": [-0.77, 0.0, 5.0, 4.9, 4.9]}, {"step": "Al(CH3)3* → Al(CH3)2* + CH3*", "note": "Its lowest proposed path had no saddle. Any further barrier is the height of a pose on that path over the lowest one.", "rev-vdW-DF2": [-0.26, 0.0, 13.0, 13.1, 13.1], "r²SCAN+rVV10": [-0.34, 0.0, 13.0, 13.1, 13.1], "optB88-vdW": [-0.17, 0.0, 13.0, 13.1, 13.1], "RPBE": [-0.28, 0.0, 13.0, 13.1, 13.1], "log10_prefactor": 13.1}, {"step": "CCCHCHCC* → CCCHCCC* + H*", "rev-vdW-DF2": [0.93, 2.06, -6.4, -2.8, -0.3], "r²SCAN+rVV10": [1.01, 2.16, -7.5, -3.7, -1.0], "optB88-vdW": [0.92, 2.07, -6.5, -2.9, -0.3], "RPBE": [0.93, 2.2, -7.9, -4.1, -1.3], "bonds_at_the_saddle": "C–H 1.51 Å", "log10_prefactor": 15.3}, {"step": "CCCHCCC* → CCHCC* + C2*", "times": "6/7", "values": "as above"}, {"step": "CCHCHCHC* → cyclo[CCCHCHCH]*", "times": "1/7", "values": "as above"}, {"step": "Al(CH3)2* → Al(CH3)* + CH3*", "rev-vdW-DF2": [-0.39, 0.22, 11.0, 11.3, 11.6], "r²SCAN+rVV10": [-0.37, 0.15, 11.7, 11.9, 12.1], "optB88-vdW": [-0.41, 0.28, 10.4, 10.8, 11.1], "RPBE": [-0.46, 0.29, 10.2, 10.7, 11.0], "bonds_at_the_saddle": "Al–C 3.54 Å", "log10_prefactor": 13.2}, {"step": "CCHCC* → CHC* + C2*", "times": "6/7", "values": "as above"}, {"step": "cyclo[CCCHCHCH]* + C2* → cyclo[C(CC)CCHCHCH]*", "times": "1/7", "values": "as above"}, {"step": "Al(CH3)* → Al* + CH3*", "rev-vdW-DF2": [0.83, 1.61, -4.8, -1.8, 0.3], "r²SCAN+rVV10": [0.93, 1.88, -7.7, -4.2, -1.7], "optB88-vdW": [0.87, 1.64, -5.1, -2.0, 0.1], "RPBE": [1.12, 1.93, -8.1, -4.6, -2.1], "bonds_at_the_saddle": "Al–C 2.67 Å", "log10_prefactor": 12.4}, {"step": "CH3* → CH2* + H*", "times": "3", "rev-vdW-DF2": [-0.05, 0.48, 8.1, 8.8, 9.3], "r²SCAN+rVV10": [-0.17, 0.39, 9.1, 9.6, 10.0], "optB88-vdW": [0.07, 0.62, 6.6, 7.6, 8.2], "RPBE": [0.08, 0.59, 7.0, 7.8, 8.5], "bonds_at_the_saddle": "C–H 1.55 Å", "log10_prefactor": 13.0}, {"step": "CH2* → CH* + H*", "times": "3", "rev-vdW-DF2": [-0.15, 0.59, 7.9, 8.8, 9.5], "r²SCAN+rVV10": [-0.21, 0.63, 7.5, 8.5, 9.2], "optB88-vdW": [-0.09, 0.59, 7.9, 8.8, 9.5], "RPBE": [-0.16, 0.7, 6.7, 7.9, 8.7], "bonds_at_the_saddle": "C–H 1.48 Å", "log10_prefactor": 14.0}, {"step": "CH* → C* + H*", "times": "11/7", "rev-vdW-DF2": [0.35, 1.32, -0.3, 2.0, 3.7], "r²SCAN+rVV10": [0.32, 1.48, -1.9, 0.6, 2.5], "optB88-vdW": [0.33, 1.23, 0.7, 2.8, 4.3], "RPBE": [0.6, 1.56, -2.7, 0.0, 1.9], "bonds_at_the_saddle": "C–H 1.58 Å", "log10_prefactor": 13.7}, {"step": "cyclo[C(CC)CCHCHCH]* + H* → cyclo[C(CCH)CCHCHCH]*", "times": "18/7", "rev-vdW-DF2": [-0.35, 1.01, 2.1, 4.0, 5.2], "r²SCAN+rVV10": [-0.3, 1.06, 1.5, 3.5, 4.8], "optB88-vdW": [-0.39, 1.04, 1.7, 3.6, 5.0], "RPBE": [-0.51, 1.02, 2.0, 3.9, 5.2], "bonds_at_the_saddle": "C–H 1.43 Å", "log10_prefactor": 12.8}, {"step": "cyclo[C(CCH)CCHCHCH]* + H* → cyclo[C(CCH)CHCHCHCH]*", "times": "18/7", "rev-vdW-DF2": [0.1, 0.65, 5.7, 6.9, 7.8], "r²SCAN+rVV10": [0.16, 0.67, 5.6, 6.8, 7.6], "optB88-vdW": [0.07, 0.69, 5.4, 6.6, 7.5], "RPBE": [0.16, 0.66, 5.6, 6.9, 7.7], "bonds_at_the_saddle": "C–H 1.53 Å", "log10_prefactor": 12.6}, {"step": "cyclo[C(CCH)CHCHCHCH]* + H* → cyclo[C(CCH2)CHCHCHCH]*", "times": "18/7", "rev-vdW-DF2": [0.01, 0.71, 4.1, 5.3, 6.2], "r²SCAN+rVV10": [0.05, 0.75, 3.6, 5.0, 5.9], "optB88-vdW": [0.07, 0.8, 3.1, 4.5, 5.5], "RPBE": [0.13, 0.92, 1.8, 3.5, 4.6], "bonds_at_the_saddle": "C–H 1.54 Å", "log10_prefactor": 11.6}, {"step": "cyclo[C(CCH2)CHCHCHCH]* → cyclo[C(CCH2)CHCHCHCH](g)", "times": "18/7", "rev-vdW-DF2": [3.07, 3.07, -12.2, -6.6, -2.7], "r²SCAN+rVV10": [3.54, 3.54, -17.2, -10.7, -6.2], "optB88-vdW": [2.74, 2.74, -8.6, -3.6, -0.2], "RPBE": [1.29, 1.29, 6.8, 9.1, 10.7], "log10_prefactor": 20.4}, {"step": "CHC* + H* → C2H2*", "times": "6/7", "rev-vdW-DF2": [-0.52, 1.15, 1.0, 3.1, 4.6], "r²SCAN+rVV10": [-0.47, 1.25, 0.0, 2.3, 3.9], "optB88-vdW": [-0.55, 1.19, 0.6, 2.8, 4.4], "RPBE": [-0.57, 1.12, 1.3, 3.4, 4.9], "bonds_at_the_saddle": "C–H 1.43 Å", "log10_prefactor": 13.3}, {"step": "2 CH* → C2H2*", "times": "5/7", "rev-vdW-DF2": [-1.17, 0.81, 3.3, 4.8, 5.9], "r²SCAN+rVV10": [-1.2, 0.86, 2.7, 4.4, 5.5], "optB88-vdW": [-1.25, 0.73, 4.1, 5.5, 6.5], "RPBE": [-1.05, 0.98, 1.5, 3.4, 4.7], "bonds_at_the_saddle": "C–C 2.18 Å", "log10_prefactor": 12.0}, {"step": "C2H2* + C2* → CHCHCC*", "times": "11/7", "rev-vdW-DF2": [0.18, 1.54, -3.0, -0.2, 1.8], "r²SCAN+rVV10": [0.38, 1.78, -5.6, -2.3, 0.0], "optB88-vdW": [0.17, 1.56, -3.2, -0.4, 1.7], "RPBE": [0.06, 1.48, -2.4, 0.3, 2.2], "bonds_at_the_saddle": "C–C 1.97 Å", "log10_prefactor": 13.3}, {"step": "CHCHCC* + C* → CCHCHCC*", "times": "11/7", "rev-vdW-DF2": [-0.93, 0.93, 3.1, 4.8, 6.0], "r²SCAN+rVV10": [-0.74, 1.08, 1.5, 3.5, 4.9], "optB88-vdW": [-0.98, 0.87, 3.8, 5.4, 6.5], "RPBE": [-1.12, 0.68, 5.7, 7.0, 7.9], "bonds_at_the_saddle": "C–C 2.19 Å", "log10_prefactor": 13.0}]}]}, "competing_reactions": {"fastest_steps_of_each_reactant_and_ligand": {"Ir(EtCp)(cod)*": [{"step": "Ir(EtCp)(cod)* → Ir(EtCp)(cod)(g)", "rev-vdW-DF2": [0.97, 0.97, 7.9, 9.6, 10.8], "r²SCAN+rVV10": [1.15, 1.15, 6.0, 8.0, 9.4], "optB88-vdW": [1.14, 1.14, 6.1, 8.2, 9.6], "RPBE": [-0.47, 0.0, 13.0, 13.1, 13.1], "log10_prefactor": 18.2}, {"step": "Ir(EtCp)(cod)* → Ir(cyclo[CH2CH2CHCHCH2CHCHCH])(EtCp)* + H*", "values": "as above"}, {"step": "Ir(EtCp)(cod)* → Ir(cyclo[C(CHCH3)CHCHCHCH])(cod)* + H*", "rev-vdW-DF2": [-1.44, 0.72, 5.7, 6.9, 7.8], "r²SCAN+rVV10": [-1.74, 0.6, 7.0, 8.0, 8.7], "optB88-vdW": [-1.17, 0.92, 3.5, 5.1, 6.2], "RPBE": [-0.08, 0.92, 3.6, 5.2, 6.3], "bonds_at_the_saddle": "C–H 1.51 Å", "log10_prefactor": 13.2}], "Al(CH3)3*": [{"step": "Al(CH3)3* → Al(CH3)2* + CH3*", "values": "as above"}, {"step": "Al(CH3)3* → Al(CH3)3(g)", "rev-vdW-DF2": [1.81, 1.81, -1.0, 2.1, 4.3], "r²SCAN+rVV10": [2.07, 2.07, -3.7, -0.1, 2.4], "optB88-vdW": [1.77, 1.77, -0.5, 2.5, 4.7], "RPBE": [0.77, 0.77, 10.0, 11.3, 12.1], "log10_prefactor": 18.1}], "(EtCp)*": [{"step": "(EtCp)* → cyclo[C(CHCH3)CHCHCHCH]* + H*", "rev-vdW-DF2": [-0.41, 0.23, 11.5, 11.7, 11.9], "r²SCAN+rVV10": [-0.58, 0.16, 12.3, 12.4, 12.4], "optB88-vdW": [-0.3, 0.32, 10.6, 11.0, 11.2], "RPBE": [-0.27, 0.4, 9.8, 10.3, 10.6], "bonds_at_the_saddle": "C–H 1.45 Å", "log10_prefactor": 13.8}], "cod*": [{"step": "cod* → cyclo[CH2CH2CHCHCH2CHCHCH]* + H*", "rev-vdW-DF2": [-0.01, 0.8, 6.2, 7.4, 8.2], "r²SCAN+rVV10": [-0.1, 0.83, 6.0, 7.2, 8.1], "optB88-vdW": [0.05, 0.88, 5.4, 6.7, 7.7], "RPBE": [0.18, 0.93, 4.9, 6.3, 7.3], "bonds_at_the_saddle": "C–H 1.64 Å", "log10_prefactor": 14.4}, {"step": "cod* → cod(g)", "rev-vdW-DF2": [1.85, 1.85, -0.2, 3.1, 5.5], "r²SCAN+rVV10": [2.23, 2.23, -4.2, -0.2, 2.6], "optB88-vdW": [1.66, 1.66, 1.8, 4.8, 6.9], "RPBE": [0.12, 0.12, 13.0, 13.1, 13.1], "log10_prefactor": 19.4}], "CH3*": [{"step": "CH3* → CH2* + H*", "values": "as above"}, {"step": "CH3* → CH3(g)", "rev-vdW-DF2": [2.04, 2.04, -4.9, -1.3, 1.1], "r²SCAN+rVV10": [1.93, 1.93, -3.6, -0.3, 2.0], "optB88-vdW": [1.99, 1.99, -4.3, -0.9, 1.5], "RPBE": [1.58, 1.58, 0.1, 2.8, 4.6], "log10_prefactor": 16.6}]}, "the_precursor_alone": {"about": "One dose and purge of the precursor on the clean face at 400 °C, in rev-vdW-DF2's simulation.", "gases_given_off_less_taken_up_per_nm2": {"H2(g)": 7.4, "Ir(EtCp)(cod)(g)": -0.91}, "left_on_each_nm2": {"C2*": 1.3, "CCCHCHCC*": 0.59, "CCHCHCC*": 0.4, "CCHCHCCC*": 0.3, "cyclo[C(CC)CCHCHCH]*": 0.26, "CCHCHCHC*": 0.24}, "one_of_its_routes": "Ir(EtCp)(cod)(g) → Ir(s) + cyclo[C(CC)CCHCHCH]* + CCCHCHCC* + 8 H2(g) + C2*", "steps": [{"step": "Ir(EtCp)(cod)(g) → Ir(EtCp)(cod)*", "values": "as above"}, {"step": "Ir(EtCp)(cod)* → Ir(cyclo[CH2CH2CHCHCH2CHCHCH])(EtCp)* + H*", "values": "as above"}, {"step": "Ir(cyclo[CH2CH2CHCHCH2CHCHCH])(EtCp)* → Ir(EtCp)* + cyclo[CH2CH2CHCHCH2CHCHCH]*", "values": "as above"}, {"step": "cyclo[CH2CH2CHCHCH2CHCHCH]* → cyclo[CCH2CH2CHCHCHCH2CH]* + H*", "values": "as above"}, {"step": "cyclo[CCH2CH2CHCHCHCH2CH]* → cyclo[CCCH2CH2CHCHCHCH2]* + H*", "values": "as above"}, {"step": "cyclo[CCCH2CH2CHCHCHCH2]* → cyclo[CCCH2CHCHCHCHCH2]* + H*", "values": "as above"}, {"step": "Ir(EtCp)* → Ir(cyclo[C(CHCH3)CHCHCHCH])* + H*", "values": "as above"}, {"step": "cyclo[CCCH2CHCHCHCHCH2]* → cyclo[CCCH2CHCHCHCHCH]* + H*", "values": "as above"}, {"step": "Ir(cyclo[C(CHCH3)CHCHCHCH])* → Ir* + cyclo[C(CHCH3)CHCHCHCH]*", "values": "as above"}, {"step": "cyclo[CCCH2CHCHCHCHCH]* → cyclo[CCCH2CHCHCCHCH]* + H*", "values": "as above"}, {"step": "cyclo[CCCH2CHCHCCHCH]* → cyclo[CCCH2CHCCCHCH]* + H*", "values": "as above"}, {"step": "cyclo[CCCH2CHCCCHCH]* → cyclo[CCCHCHCCCHCH]* + H*", "values": "as above"}, {"step": "cyclo[C(CHCH3)CHCHCHCH]* → cyclo[C(CHCH2)CHCHCHCH]* + H*", "values": "as above"}, {"step": "cyclo[C(CHCH2)CHCHCHCH]* → cyclo[C(CCH2)CHCHCHCH]* + H*", "values": "as above"}, {"step": "cyclo[CCCHCHCCCHCH]* → CHCHCCCHCHCC*", "values": "as above"}, {"step": "cyclo[C(CCH2)CHCHCHCH]* → cyclo[C(CCH)CHCHCHCH]* + H*", "values": "as above"}, {"step": "cyclo[C(CCH)CHCHCHCH]* → cyclo[C(CCH)CCHCHCH]* + H*", "values": "as above"}, {"step": "CHCHCCCHCHCC* → CCCHCHCC* + C2H2*", "values": "as above"}, {"step": "cyclo[C(CCH)CCHCHCH]* → cyclo[C(CC)CCHCHCH]* + H*", "values": "as above"}, {"step": "C2H2* → CHC* + H*", "values": "as above"}, {"step": "CHC* → C2* + H*", "values": "as above"}, {"step": "2 H* → H2*, with no saddle by assumption", "times": "8", "values": "as above"}, {"step": "H2* → H2(g)", "times": "8", "values": "as above"}, {"step": "Ir* → Ir(s)", "values": "as above"}]}, "by_thermodynamics": {"about": "Each reactant's most favourable overall reaction by itself or with the film, whatever its rate, among the calculated solids and this network's gases, by rev-vdW-DF2's free energy at 300 °C.", "Ir(EtCp)(cod)": {"reaction": "Ir(EtCp)(cod)(g) → Ir(s) + 39/4 C(s) + 21/4 CH4(g)", "electronic energy, and free energy at 200, 300 and 400 °C with each gas at 1 bar, in eV": {"rev-vdW-DF2": [-5.79, -8.85, -9.42, -9.96], "r²SCAN+rVV10": [-5.97, -9.03, -9.59, -10.14], "optB88-vdW": [-5.98, -9.04, -9.61, -10.15], "RPBE": [-5.19, -8.25, -8.82, -9.37]}, "agreement": "The functionals agree on the sign at 300 °C, where they differ by up to 0.79 eV, or 8% of its mean size."}, "Al(CH3)3": {"reaction": "1/2 IrAl(s) + Al(CH3)3(g) → 1/2 IrAl3(s) + 3/4 C(s) + 9/4 CH4(g)", "electronic energy, and free energy at 200, 300 and 400 °C with each gas at 1 bar, in eV": {"rev-vdW-DF2": [-1.64, -1.99, -2.07, -2.14], "r²SCAN+rVV10": [-1.73, -2.08, -2.16, -2.23], "optB88-vdW": [-1.52, -1.87, -1.94, -2.01], "RPBE": [-1.53, -1.87, -1.95, -2.02]}, "agreement": "The functionals agree on the sign at 300 °C, where they differ by up to 0.22 eV, or 11% of its mean size."}}, "decomposition_in_the_gas": {"method": "Single points in Gaussian bases in our DFT code, on PBE0-D3(BJ) structures, for the single steps that a search with the learned potential OrbMol-v2 found likeliest. Saddles have transition-state theory's rates, and bonds that break without one a ceiling, from rejoining at every collision. The rates are for 10 Pa of the vapour in 100 Pa of N2, and are forward ones alone, so less is lost where the products rejoin. Surfaces, chains and routes of several steps aren't counted, and can be far faster. Against 5 measured rates of silanes' and aluminium alkyls' eliminations at high pressure, the rates were off by a mean factor of 18.1 in ωB97M-V, 19.8 in PBE0-D3(BJ) and 86.0 in r²SCAN-D4. As free-energy barriers, in ωB97M-V, 8 differences between them of over 0.2 eV (0.68 on average) were 29% off, and 100% had the right sign. So ωB97M-V missed our pass mark (tenfold, with differences under 50% off and 85% right in sign). No transition metal's rate was checked, nor the slowing at low pressure. These rates aren't in the simulation.", "Ir(EtCp)(cod)": {"fastest_at_400_°C": "Ir(EtCp)(cod) → Ir(cyclo[C(CH2)CHCHCHCH])(cod) + CH3", "doubts": ["A cyclic diene can pass its hydrogens to the metal and on to another ligand, or lose them as H2, in several steps, which the total lacks."], "log10 of a ceiling on the calculated channels' forward rate per second at 200, 300 and 400 °C": {"ωB97M-V": [-18.6, -12.0, -7.3], "PBE0-D3(BJ)": [-16.9, -10.6, -6.1], "r²SCAN-D4": [-13.4, -7.7, -3.7], "ωB97M(2)": [-18.9, -12.2, -7.5]}}, "Al(CH3)3": {"fastest_at_400_°C": "Al(CH3)3 → Al(CH3)2 + CH3", "log10 of a ceiling on the calculated channels' forward rate per second at 200, 300 and 400 °C": {"ωB97M-V": [-21.6, -14.8, -9.9], "PBE0-D3(BJ)": [-18.9, -12.6, -8.1], "r²SCAN-D4": [-17.6, -11.4, -7.1], "ωB97M(2)": [-21.1, -14.3, -9.6], "CCSD(T)": [-20.3, -13.7, -9.0]}}}}, "simulated_growth": {"about": "Simulated every 25 °C. Growth is the metal's atoms a nm² in the last cycle, and counts from 0.15. It's unlimited, as in chemical vapour deposition, if it's over 30 or if a dose of the precursor by itself still deposits over a quarter as much after 200 to 1,900 s of it, on the shared steps, which lack any traps or routes that this cycle's add. That deposit may then still be changing, by tenfold or more. What one reactant deposits otherwise is named at about that share, and etching is a net loss of the metal. Such rates assume an endless supply of gas. Self-limited growth needn't be saturated, since the cycle may clear the residues that stop a reactant by itself. A window is where growth is self-limited, the metal's share of the deposit is within 9 at.% of the film's, the precursor doesn't go on depositing with its residues, and no foreign solid is named. One is named only if it's favoured at the end of every dose (in unlimited growth, of the precursor's), among the elements and the incomplete set of compounds, nearly all binary, that were calculated. The face also has to hold over one atom a nm² of each of its foreign elements, even if only in whole ligands, so a solid may be favoured within a window too. Of several, the one that gains most for each of its atoms is named, though another may be more stable. Where the cycles swing, and no solid passes that test in all of them, one that passes it in over half of them is named. All four functionals put every checked deposition from a halide, a carbonyl or RuO4 too far uphill, by about half of its enthalpy's mean size, so a lack of growth, or etching, may be false even where they agree.", "doubt": "The precursor's carbon has no sink in the model's main runs, so any that stays shuts the face, and limits the growth by assumption. A lack of deposition by the precursor alone, or a window's upper end, is therefore no sign that it's stable. In the other limit, if its carbon can also become graphite with no barrier, which may be too easy, the precursor alone first goes on depositing at 400 °C in rev-vdW-DF2. Only bare C atoms and chains become graphite, so any other fragments can jam the face, and delay that by over 100 K.", "rev-vdW-DF2": {"outcomes": {"50 to 75 °C": "no growth of IrAl", "100 to 250 °C": "no growth of IrAl, with solid C favoured", "275 °C": "no growth of IrAl, with solid C favoured; the co-reactant by itself, from the clean face, goes on depositing its own metal", "300 °C": "the cycles deposit an excess of the co-reactant's metal, with solid C favoured; the co-reactant by itself, from the clean face, goes on depositing its own metal", "325 to 625 °C": "no growth of IrAl, with solid C favoured", "650 °C": "no growth of IrAl, with solid C favoured; the co-reactant by itself, from the clean face, goes on depositing its own metal"}, "°C": [100, 150, 200, 250, 300, 350, 400], "Ir in a cycle": [0, 0, 0, 0, 0, 0, 0], "Al in a cycle": [0, 0, 0, 0.099, 1.1, 0, 0.0088], "Ir from the precursor alone, with no sink for its carbon": [0, 0, 0, 0, 0, 0, 0], "Ir from the precursor alone, if its residues can form solids, and its carbon graphite, with no barrier": [0, 0, 0, 0, 0.0091, 0.014, 0.23], "atoms from Al(CH3)3 alone, in one dose after a long exposure of the clean face": [0, 0, 0, 0.063, 0.55, 0, 0.016], "still_changing_in_the_last_cycle": "250, 300 to 325, 400 to 425 and 525 to 550 °C", "where_the_layer_swings_from_cycle_to_cycle_so_that_the_last_ones'_mean_is_given": "375 °C", "C left in broken ligands by its first dose": [19, 18, 16, 14, 13, 13, 14], "at_400_°C_where_the_cycles_give_no_growth": {"left_on_each_nm2": {"Al*": 16, "Al(CH3)*": 6.5, "CCCHCHCC*": 1.3, "cyclo[C(CC)CCHCHCH]*": 1.1}}}, "r²SCAN+rVV10": {"outcomes": {"50 °C": "no growth of IrAl, with solid C favoured", "75 to 150 °C": "no growth of IrAl", "175 to 350 °C": "no growth of IrAl, with solid C favoured", "375 °C": "no growth of IrAl, with solid C favoured; the co-reactant by itself, from the clean face, goes on depositing its own metal", "400 to 425 °C": "the cycles deposit an excess of the co-reactant's metal, with solid C favoured", "450 to 650 °C": "no growth of IrAl, with solid C favoured"}, "°C": [100, 150, 200, 250, 300, 350, 400], "Ir in a cycle": [0, 0, 0.0053, 0, 0, 0, 0], "Al in a cycle": [0, 0, 0, 0, 0.01, 0.0088, 1.3], "Ir from the precursor alone, with no sink for its carbon": [0, 0, 0, 0.0074, 0, 0, 0], "Ir from the precursor alone, if its residues can form solids, and its carbon graphite, with no barrier": [0, 0, 0, 0.008, 0, 0, 0], "atoms from Al(CH3)3 alone, in one dose after a long exposure of the clean face": [0, 0, 0, 0, 0, 0.14, 0.022], "still_changing_in_the_last_cycle": "350 and 425 to 525 °C", "C left in broken ligands by its first dose": [19, 19, 19, 19, 18, 16, 17], "at_375_°C_where_the_cycles_give_no_growth": {"left_on_each_nm2": {"Al*": 16, "Al(CH3)*": 6.8, "CCCHCHCC*": 1.9, "CCHCHCHC*": 0.79}, "most_limiting_step": "Ir(cyclo[CH2CH2CHCHCH2CHCHCH])* → Ir* + cyclo[CH2CH2CHCHCH2CHCHCH]*, in the dose and purge of Al(CH3)3. Its barrier on the bare face is 2.70 eV. Made ten times faster both ways, it raises the growth a few cycles later from 1.1e-07 to 1.1e-06, the most of 41 tried that pile up no residue. Over the last 20 of 200 more cycles the mean growth is 1e-06 with that haste, and 1.1e-07 without. It makes a bare adatom, which real growth may not need."}}, "optB88-vdW": {"outcomes": {"50 °C": "no growth of IrAl", "75 to 575 °C": "no growth of IrAl, with solid C favoured", "600 to 650 °C": "no growth of IrAl, with solid C favoured; the co-reactant by itself, from the clean face, goes on depositing its own metal"}, "°C": [100, 150, 200, 250, 300, 350, 400], "Ir in a cycle": [0, 0, 0, 0, 0, 0, 0], "Al in a cycle": [0, 0, 0, 0.059, 0.073, 0, 0.0097], "Ir from the precursor alone, with no sink for its carbon": [0, 0, 0, 0, 0, 0, 0], "Ir from the precursor alone, if its residues can form solids, and its carbon graphite, with no barrier": [0, 0, 0, 0, 0.0061, 0.029, 0.48], "still_changing_in_the_last_cycle": "250 to 300 and 400 to 475 °C", "C left in broken ligands by its first dose": [12, 16, 18, 17, 17, 16, 15], "at_400_°C_where_the_cycles_give_no_growth": {"left_on_each_nm2": {"Al*": 12, "Al(CH3)*": 6.2, "cyclo[C(CC)CCHCHCH]*": 1.8, "CCCHCHCC*": 0.74}, "most_limiting_step": "The face is still slowly filling with C, of which the doses remove less than they bring."}}, "RPBE": {"outcomes": {"50 to 650 °C": "no growth of IrAl, with solid C favoured"}, "°C": [100, 150, 200, 250, 300, 350, 400], "Ir in a cycle": [0, 0, 0, 0, 0, 0, 0], "Al in a cycle": [0, 0, 0, 0, 0, 0.075, 0], "Ir from the precursor alone, with no sink for its carbon": [0, 0, 0, 0, 0, 0, 0], "Ir from the precursor alone, if its residues can form solids, and its carbon graphite, with no barrier": [0, 0, 0, 0, 0, 0, 0], "still_changing_in_the_last_cycle": "375 and 625 to 650 °C", "C left in broken ligands by its first dose": [0, 0, 0, 0, 0, 0, 0], "at_400_°C_where_the_cycles_give_no_growth": {"left_on_each_nm2": {"Al*": 12, "Al(CH3)*": 5.3, "CCCHCCC*": 1.8, "CCCHCHCC*": 1.3}}}, "rev-vdW-DF2, if every adsorbate crowds every other": {"50 to 425 °C": "no growth of IrAl, with solid C favoured", "450 to 475 °C": "no growth of IrAl, with solid C favoured; the co-reactant by itself, from the clean face, goes on depositing its own metal", "500 to 650 °C": "no growth of IrAl, with solid C favoured"}}, "one_simulated_cycle": {"about": "Cycle 100 of rev-vdW-DF2's simulation at 400 °C, on each nm². Only the largest amounts are given.", "doses": [{"dose": "Ir(EtCp)(cod)", "gases_given_off_less_taken_up": {}, "left_after_its_purge": {"Al*": 16, "Al(CH3)*": 6.5, "CCCHCHCC*": 1.3, "cyclo[C(CC)CCHCHCH]*": 1.1, "CCHCHCC*": 0.82, "CCHCHCCC*": 0.33}, "change_in_solids": {}}, {"dose": "Al(CH3)3", "gases_given_off_less_taken_up": {"CH3(g)": 0.008, "H2(g)": 0.0079}, "left_after_its_purge": {"Al*": 16, "Al(CH3)*": 6.5, "CCCHCHCC*": 1.3, "cyclo[C(CC)CCHCHCH]*": 1.1, "CCHCHCC*": 0.82, "CCHCHCCC*": 0.33}, "change_in_solids": {}}]}, "simulated_window_up_to_400_°C": {"rev-vdW-DF2": "none", "r²SCAN+rVV10": "none", "optB88-vdW": "none", "RPBE": "none", "agreement": "No functional has one.", "rev-vdW-DF2, if every adsorbate crowds every other": "none"}}